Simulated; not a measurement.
{"formula": "Cs7Mg6F19", "space_group": "C2/m", "property": "electric field gradients and quadrupole couplings", "method": {"name": "r²SCAN", "program": "dft", "known_error": "In our tests on 74 crystals, 83 quadrupole couplings of various elements lay typically 10% from the measured ones, and within 25% four times in five, though small ones can be far off."}, "notes": ["The gradients are for atoms at rest. Vzz is the tensor's principal value of largest size. A coupling is the size of eQVzz/h, for the isotope's tabulated quadrupole moment Q (Stone, IAEA, INDC(NDS)-0833, 2021). A site's number counts its element's sites in the structure's order.", "The remaining notes are on the crystal's structure and ground state.", "The gap of a halide in r²SCAN is typically 25 to 35% too narrow, by our tests."], "values": {"sites": {"Cs1": {"Vzz_1e21_V_per_m2": 2.98, "asymmetry": 0.34, "isotope": "133Cs", "quadrupole_coupling_size_MHz": 0.247, "highest_NQR_line_MHz": 0.052}, "Cs2": {"Vzz_1e21_V_per_m2": 4.35, "asymmetry": 0.56, "isotope": "133Cs", "quadrupole_coupling_size_MHz": 0.361, "highest_NQR_line_MHz": 0.075}, "Cs3": {"Vzz_1e21_V_per_m2": 1.82, "asymmetry": 0.21, "isotope": "133Cs", "quadrupole_coupling_size_MHz": 0.151, "highest_NQR_line_MHz": 0.032}, "Cs4": {"Vzz_1e21_V_per_m2": 5.22, "asymmetry": 0.15, "isotope": "133Cs", "quadrupole_coupling_size_MHz": 0.433, "highest_NQR_line_MHz": 0.093}, "Mg1": {"Vzz_1e21_V_per_m2": -1.37, "asymmetry": 0.23, "Vzz_axis": "towards a neighbouring F", "isotope": "25Mg", "quadrupole_coupling_size_MHz": 6.59, "highest_NQR_line_MHz": 1.96}, "Mg2": {"Vzz_1e21_V_per_m2": -1.13, "asymmetry": 0.1, "Vzz_axis": "at 46° to its shortest bond (to F)", "isotope": "25Mg", "quadrupole_coupling_size_MHz": 5.42, "highest_NQR_line_MHz": 1.62}, "Mg3": {"Vzz_1e21_V_per_m2": 0.49, "asymmetry": 0.26, "Vzz_axis": "towards a neighbouring F", "isotope": "25Mg", "quadrupole_coupling_size_MHz": 2.36, "highest_NQR_line_MHz": 0.699}, "F1": {"Vzz_1e21_V_per_m2": 5.79, "asymmetry": 0.0}, "F2": {"Vzz_1e21_V_per_m2": 2.3, "asymmetry": 0.06}, "F3": {"Vzz_1e21_V_per_m2": -2.76, "asymmetry": 0.52}, "F4": {"Vzz_1e21_V_per_m2": -2.9, "asymmetry": 0.36}, "F5": {"Vzz_1e21_V_per_m2": 5.48, "asymmetry": 0.07}, "F6": {"Vzz_1e21_V_per_m2": -2.71, "asymmetry": 0.54}, "F7": {"Vzz_1e21_V_per_m2": -2.62, "asymmetry": 0.48}}}, "structure": {"cell": {"a": 15.156, "b": 6.137, "c": 11.919, "beta": 99.92}, "sites": [["Cs", "2a", 0, 0, 0], ["Cs", "4i", 0.0709, 0, 0.6547], ["Cs", "4i", 0.288, 0, 0.9082], ["Cs", "4i", 0.3429, 0, 0.5495], ["Mg", "4i", 0.1536, 0, 0.2712], ["Mg", "4i", 0.3232, 0, 0.2255], ["Mg", "4i", 0.489, 0, 0.1677], ["F", "2b", 0, 0.5, 0], ["F", "4i", 0.127, 0, 0.4229], ["F", "4i", 0.2038, 0, 0.1249], ["F", "4i", 0.4441, 0, 0.3231], ["F", "8j", 0.0727, 0.2544, 0.2163], ["F", "8j", 0.1167, 0.2902, 0.863], ["F", "8j", 0.2383, 0.2899, 0.6886]], "relaxed_in": "r²SCAN", "starting_structure": "a guess, made by putting other elements into another crystal's structure, and relaxing or resizing it with learned potentials"}, "ground_state": {"method": "r²SCAN", "program": "dft", "energy_above_hull_meV_per_atom": 0, "magnetic_order": "none"}, "run_times": {"this_property": ["r²SCAN single point with electric field gradients (32 atoms, 80 k-points): 19 s on 16 vCPUs (Intel Xeon)."]}}